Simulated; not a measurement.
{"formula": "CuPN2", "space_group": "I-42d", "property": "electric field gradients and quadrupole couplings", "method": {"name": "r²SCAN", "program": "dft", "known_error": "In our tests on 74 crystals, 83 quadrupole couplings of various elements lay typically 10% from the measured ones, and within 25% four times in five, though small ones can be far off."}, "notes": ["The gradients are for atoms at rest. Vzz is the tensor's principal value of largest size. A coupling is the size of eQVzz/h, for the isotope's tabulated quadrupole moment Q (Stone, IAEA, INDC(NDS)-0833, 2021).", "The remaining notes are on the crystal's structure and ground state.", "The gap in r²SCAN is typically 20 to 30% too narrow, by our tests."], "structure": {"cell": {"a": 4.461, "c": 7.692}, "sites": [["Cu", "4a", 0, 0, 0], ["P", "4b", 0, 0, 0.5], ["N", "8d", 0.3341, 0.25, 0.125]], "relaxed_in": "r²SCAN", "starting_structure": "a calculated one from the Materials Project"}, "values": {"sites": {"Cu": {"Vzz_1e21_V_per_m2": 4.73, "asymmetry": 0.0, "Vzz_axis": "along c", "isotope": "63Cu", "quadrupole_coupling_size_MHz": 25.2, "highest_NQR_line_MHz": 12.6}, "P": {"Vzz_1e21_V_per_m2": -0.87, "asymmetry": 0.0}, "N": {"Vzz_1e21_V_per_m2": 5.16, "asymmetry": 0.78, "isotope": "14N", "quadrupole_coupling_size_MHz": 2.55, "highest_NQR_line_MHz": 2.41}}}, "ground_state": {"method": "r²SCAN", "program": "dft", "energy_above_hull_meV_per_atom": 16, "magnetic_order": "none"}, "notes_on_the_results": {"notes": ["By Löwdin's projections, Cu's d orbitals hold 9.82 electrons, and dxy + dx²−y² − (dxz + dyz)/2 − dz² is −0.01, with z along the axis of Vzz. These counts move charge from anions to cations, so they compare only between sites with like neighbours, and to about 0.03 electron. A positive imbalance makes Vzz more positive, but uneven p orbitals, which aren't counted, often outweigh it."]}, "run_times": {"this_property": ["r²SCAN single point with electric field gradients (8 atoms, 600 k-points): 6 s on 4 vCPUs (AMD EPYC).", "r²SCAN single point (8 atoms, 600 k-points): 8 s on 4 vCPUs (AMD EPYC).", "Together these used 56 vCPU-seconds."]}}